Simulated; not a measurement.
{"formula": "YCu2Sn2", "space_group": "P4/nmm", "property": "electric field gradients and quadrupole couplings", "method": {"name": "r²SCAN", "program": "dft", "known_error": "In our tests on 74 crystals, 83 quadrupole couplings of various elements lay typically 10% from the measured ones, and within 25% four times in five, though small ones can be far off."}, "notes": ["The gradients are for atoms at rest. Vzz is the tensor's principal value of largest size. A coupling is the size of eQVzz/h, for the isotope's tabulated quadrupole moment Q (Stone, IAEA, INDC(NDS)-0833, 2021). A site's number counts its element's sites in the structure's order.", "Spin–orbit coupling is left out, which can move the gradients at and beside Sn. In our tests it moved some heavy elements' by next to nothing, and Bi's in Bi₂Se₃ by over half.", "The remaining notes are on the crystal's structure and ground state.", "r²SCAN puts grey tin, the reference for Sn, about 0.1 eV per atom too far below white tin, the metal (against the real difference in Mehl et al., arXiv:2010.07168). So a metal's formation energy can be about 0.1 eV too high for each Sn atom, as our fit to measured intermetallics also finds, with a wide scatter. That changes its energy above the hull only where elemental Sn is a competing phase."], "caution": "Some of these results are doubtful; see the notes after them.", "structure": {"origin_choice": 2, "cell": {"a": 4.342, "c": 10.741}, "sites": [["Y", "2c", 0.25, 0.25, 0.235], ["Cu", "2a", 0.75, 0.25, 0], ["Cu", "2c", 0.25, 0.25, 0.6394], ["Sn", "2b", 0.75, 0.25, 0.5], ["Sn", "2c", 0.25, 0.25, 0.8703]], "relaxed_in": "r²SCAN", "starting_structure": "a calculated one from the Materials Project"}, "values": {"sites": {"Y": {"Vzz_1e21_V_per_m2": 3.07, "asymmetry": 0.0}, "Cu1": {"Vzz_1e21_V_per_m2": -0.83, "asymmetry": 0.0, "Vzz_axis": "along c", "isotope": "63Cu", "quadrupole_coupling_size_MHz": 4.4, "highest_NQR_line_MHz": 2.2}, "Cu2": {"Vzz_1e21_V_per_m2": -1.18, "asymmetry": 0.0, "Vzz_axis": "along c (towards a neighbouring Sn)", "isotope": "63Cu", "quadrupole_coupling_size_MHz": 6.29, "highest_NQR_line_MHz": 3.14}, "Sn1": {"Vzz_1e21_V_per_m2": -14.3, "asymmetry": 0.0}, "Sn2": {"Vzz_1e21_V_per_m2": -0.43, "asymmetry": 0.0}}}, "ground_state": {"method": "r²SCAN", "program": "dft", "energy_above_hull_meV_per_atom": 48, "magnetic_order": "none"}, "notes_on_the_results": {"notes": ["At Cu1, a coarser mesh of k-points changes the gradient by 5%.", "By Löwdin's projections, Cu1's d orbitals hold 9.75 electrons, and dxy + dx²−y² − (dxz + dyz)/2 − dz² is +0.01, with z along the axis of Vzz; Cu2's d orbitals hold 9.74 electrons, and dxy + dx²−y² − (dxz + dyz)/2 − dz² is +0.01, with z along the axis of Vzz. These counts move charge from anions to cations, so they compare only between sites with like neighbours, and to about 0.03 electron. A positive imbalance makes Vzz more positive, but uneven p orbitals, which aren't counted, often outweigh it.", "At Y, Sn1 and Sn2, a coarser mesh of k-points may change the gradient by up to a quarter, or by 0.04 × 10²¹ V/m² where it is small.", "The remaining notes are on the crystal's structure and ground state.", "Learned potentials relaxed some other structures of this formula and put them higher, and DFT didn't calculate them, so one may still be lower."]}, "run_times": {"this_property": ["r²SCAN single point with electric field gradients, 2 runs (10 atoms): 11 s (968 k-points) and 16 s (1,960 k-points) on 16 vCPUs (AMD EPYC).", "r²SCAN single point (10 atoms, 432 k-points): 26 s on 4 vCPUs (AMD EPYC).", "Together these used 8.9 vCPU-minutes."]}}